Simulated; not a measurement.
{"formula": "Cd4CrPaO8", "space_group": "R3m", "property": "electric field gradients and quadrupole couplings", "method": {"name": "r²SCAN+U (U = 1 eV on Cr)", "program": "dft", "known_error": "In our tests on 74 crystals, none a known magnet or with a U, 83 quadrupole couplings lay typically 10% from the measured ones, but small ones can be far off, and in four salts with nearly degenerate d orbitals Fe's Mössbauer splittings were mostly 1.6 to 3 times too large."}, "notes": ["The gradients are for atoms at rest. Vzz is the tensor's principal value of largest size. A coupling is the size of eQVzz/h, for the isotope's tabulated quadrupole moment Q (Stone, IAEA, INDC(NDS)-0833, 2021). A site's number counts its element's sites in the structure's order.", "Spin–orbit coupling is left out, which can move the gradients at and beside Pa. In our tests it moved some heavy elements' by next to nothing, and Bi's in Bi₂Se₃ by over half.", "The gradients are those of the magnetic state, whose order, uneven filling of the orbitals or slight distortion can give a site a gradient or an asymmetry that the structure's symmetry forbids. Where it makes a site's atoms differ, the largest is given. An NQR line leaves out the hyperfine field of that order, which would split it.", "The remaining notes are on the crystal's structure and ground state.", "Few compounds of Pa have been made, so a missing competing phase is likelier than usual.", "In our tests on oxides, the gap in r²SCAN with a U missed measured ones by 0.5 eV on average, and was about as often too wide as too narrow.", "r²SCAN+U can choose the wrong magnetic order, or give one to a crystal that really has none."], "caution": "Some of these results are doubtful; see the notes after them.", "structure": {"cell": {"a": 6.411, "c": 16.551}, "sites": [["Cd", "3a", 0, 0, 0], ["Cd", "9b", 0.1611, 0.8389, 0.203], ["Cr", "3a", 0, 0, 0.366], ["Pa", "3a", 0, 0, 0.7313], ["O", "3a", 0, 0, 0.1293], ["O", "3a", 0, 0, 0.6067], ["O", "9b", 0.1574, 0.8426, 0.4428], ["O", "9b", 0.1892, 0.8108, 0.9645]], "relaxed_in": "r²SCAN+U (U = 1 eV on Cr)", "starting_structure": "a calculated one from the Alexandria database"}, "values": {"sites": {"Cd1": {"Vzz_1e21_V_per_m2": 1.45, "asymmetry": 0.0}, "Cd2": {"Vzz_1e21_V_per_m2": -9.2, "asymmetry": 0.98}, "Cr": {"Vzz_1e21_V_per_m2": -0.198, "asymmetry": 0.0, "isotope": "53Cr", "quadrupole_coupling_size_MHz": 0.717, "highest_NQR_line_MHz": 0.359}, "Pa": {"Vzz_1e21_V_per_m2": null}, "O1": {"Vzz_1e21_V_per_m2": 3.12, "asymmetry": 0.0, "Vzz_axis": "along c (towards a neighbouring Cd)", "isotope": "17O", "quadrupole_coupling_size_MHz": 1.93, "highest_NQR_line_MHz": 0.58}, "O2": {"Vzz_1e21_V_per_m2": -0.32, "asymmetry": 0.0, "Vzz_axis": "along c (towards a neighbouring Pa)", "isotope": "17O", "quadrupole_coupling_size_MHz": 0.196, "highest_NQR_line_MHz": 0.059}, "O3": {"Vzz_1e21_V_per_m2": 1.46, "asymmetry": 0.09, "Vzz_axis": "at 84° to its shortest bond (to Pa)", "isotope": "17O", "quadrupole_coupling_size_MHz": 0.904, "highest_NQR_line_MHz": 0.271}, "O4": {"Vzz_1e21_V_per_m2": 3.9, "asymmetry": 0.79, "Vzz_axis": "at 20° to its shortest bond (to Cr)", "isotope": "17O", "quadrupole_coupling_size_MHz": 2.42, "highest_NQR_line_MHz": 0.662}}}, "ground_state": {"method": "r²SCAN+U", "program": "dft", "energy_above_hull_meV_per_atom": 225, "magnetic_order": "antiferromagnetic", "kind_of_order_is_decided_in_this_method": false}, "notes_on_the_results": {"notes": ["In 10²¹ V/m², Vzz comes out as +0.83 (asymmetry 0.00) at Pa. That isn't given as a value, since the f shell may be partly filled, and this calculation can't be relied on for which of its orbitals are filled.", "By Löwdin's projections, O1's p orbital along the axis of Vzz holds 1.73 electrons, and the two across it 1.79 each on average; O3's p orbital along the axis of Vzz holds 1.65 electrons, and the two across it 1.66 each on average; O4's p orbital along the axis of Vzz holds 1.66 electrons, and the two across it 1.77 each on average. These counts move charge from anions to cations, so they compare only between sites with like neighbours, and to about 0.03 electron. In our tests an imbalance of under 0.2 electron followed the gradient poorly.", "Where the asymmetry is near 1, Vzz's sign and axis say little.", "The remaining notes are on the crystal's structure and ground state.", "The magnetic order is undecided, since the lowest states are too close to rank with confidence.", "The gap depends on the order: in r²SCAN+U and on the same k-points, another state, with a net moment of 3.0 μB per formula unit, has a gap that is 0.15 eV narrower."]}, "run_times": {"this_property": ["r²SCAN+U single point with electric field gradients (28 atoms, 108 k-points, spin-polarised): 49 s on 16 vCPUs (Intel Xeon).", "r²SCAN+U single point (28 atoms, 108 k-points, spin-polarised): 62 s on 16 vCPUs (Intel Xeon).", "Together these used 30 vCPU-minutes."]}}